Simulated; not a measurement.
{"film": "amorphous La₂Hf₂O₇", "guest": "Mo", "charge": "+4", "method": "Plane-wave PAW DFT in our DFT code, at Γ, in fixed periodic cells with one added atom of the guest. Many starts were proposed by a learned potential, and r²SCAN found every structure here, with a cutoff of 330 eV, coarse grids and a held total spin. Energies are single points at those structures, with a free spin and the program's search for lower electronic states, in r²SCAN, r²SCAN+rVV10 and PBEsol at 570 eV, and in HSE06 and DD-PBE0 at 510 eV. (The cutoffs are smooth, and the program's warnings quote their upper ends, 10% higher.) Another method may prefer another site, spin or path than r²SCAN's. DD-PBE0 is PBE0 with 1/ε∞ of exact exchange, here 0.24. A full shell with a wide gap was tested for a magnetic state only in r²SCAN. There is no spin–orbit coupling, and no thermal or zero-point term. A cell's highest filled and lowest empty Kohn–Sham levels are given where they lie at the guest, shifted for its images, which can put them outside the gap.", "cells": "The film is modelled by 6 periodic cells, with no surface, which were chosen from 8 for a low energy and a wide gap. First the learned potential PET-MAD-S 1.6 quenched them from the melt at a median rate of about 80 K/ps, with springs to keep hot anions from pairing. r²SCAN, in an earlier build of our DFT code, then aged each by keeping whichever of over 100 local disturbances lowered it, and r²SCAN+rVV10 relaxed it to zero stress. This record uses 2 of them.", "check_against_measurements": "This film and charge haven't been checked. In the method's main check, which it missed, singly charged ions' barriers in SiO₂ and As₂Se₃ were about a quarter too low. Six looser comparisons were from 56% too low to 31% too high, and four disputed or doubtful measurements were missed by factors of 2 to 9.", "known_errors": "Cells' barriers scatter by a median 21% of their mean. A missed chain leaves a barrier too high, and a missed site too low. Searched twice as hard from another seed, 11 barriers under 2.8 eV moved by a mean of 7% (37% at worst). Higher ones are usually too high: 11 moved by a mean of 12% (39% at worst), mostly downwards. The RPA, at r²SCAN's structures, differed from 113 full shells' barriers by a mean of 4%, and VASP's r²SCAN from 14 barriers by 1%. In cells four times as large, 9 barriers at charge +1 moved by a mean of 1.4%, and 3 other saddles weren't found again. Real films have rarer and deeper traps, and other defects, than a few small cells do.", "film_alone": {"atoms_in_a_cell": {"Hf": 20, "La": 20, "O": 70}, "density_g_per_cm3": 7.73, "r²SCAN_permittivity_at_Γ_as_a_median_of_three_cells": {"static": 21.91, "optical": 4.13}, "gap_at_Γ_eV": {"r²SCAN": 4.1, "r²SCAN+rVV10": 4.03, "PBEsol": 3.6, "HSE06": 5.19, "DD-PBE0": 5.84}}, "definitions": "A cell's barrier is the highest top on the lowest chain of hops found that takes the guest from its lowest site to a site at least 10 Å away, and counts from the lowest site. The search, in r²SCAN, pulled the guest from the low sites in many directions, ran elastic bands between some of them, converged the saddles that mattered, and relaxed to both sides of each. The other methods were run only at the first site and r²SCAN's one or two highest tops, so they can miss their own highest. It's that atom's own barrier, with no field and no other defect. The charge is the whole cell's, and the barrier has no correction for its images. The film's strain energy is that of its atoms as they stand, with the guest taken away, over the untouched film. Its lasting change compares the last site with the first, each emptied and relaxed. Two of the film's atoms count as bonded up to 0.33 Å over their covalent radii's sum, unless both are Si, Ge, B or P and they share two or more N, O or C neighbours. A bond is listed as broken or made only if their distance also changes by over 0.5 Å, and a metal's contacts with metals, Si or Ge aren't listed.", "this_charge's_mean_energy_over_the_stablest_at_mid-gap_eV": {"r²SCAN": 0.0, "HSE06": 0.0}, "mean_barrier_eV": {"r²SCAN": 3.72, "r²SCAN+rVV10": 3.72, "PBEsol": 3.28, "HSE06": 3.78, "DD-PBE0": 3.8}, "methods_spread_percent_of_r²SCAN's": 14, "methods_agree_on_the_cells'_order": true, "rates": {"about": "log₁₀ of the rate a second of such a move, from each method's mean barrier, with an assumed prefactor of 10¹³ a second, no field, and the film and the charge unchanged. An error of 0.2 eV is 1.5 powers of ten at 400 °C.", "100 °C": {"r²SCAN": -37.2, "r²SCAN+rVV10": -37.2, "PBEsol": -31.3, "HSE06": -38.1, "DD-PBE0": -38.3, "r²SCAN's_slowest_and_fastest_cells": [-46.1, -28.5]}, "400 °C": {"r²SCAN": -14.9, "r²SCAN+rVV10": -14.9, "PBEsol": -11.6, "HSE06": -15.3, "DD-PBE0": -15.5, "r²SCAN's_slowest_and_fastest_cells": [-19.7, -10.0]}}, "by_cell": {"cell 1": {"search": "5 paths that a learned potential proposed, 287 pulls and 18 bands met 167 sites and 37 converged saddles, in 15,887 force calls, of which the last 5,405 gained little or nothing.", "barrier_eV": {"r²SCAN": 3.08, "r²SCAN+rVV10": 3.07, "PBEsol": 2.81, "HSE06": 3.16, "DD-PBE0": 3.17}, "r²SCAN": {"lowest_site": {"film's_bonds_changed": {"broken": {"Hf–O": 1, "La–O": 4}, "made": {"La–O": 5}}, "neighbours_Å": "O 1.90, O 1.91, O 1.93, O 2.09, O 2.13", "guest's_Bader_charge_e": 2.17, "cell's_moment_μB": 2.0, "guest's_Hirshfeld_moment_μB": 1.48, "highest_filled_level": {"over_the_film's_valence_edge_eV": 1.27, "share_on_the_guest": 0.58}, "lowest_empty_level": {"over_the_film's_valence_edge_eV": 3.07, "share_on_the_guest": 0.49}, "film's_strain_energy_eV": 8.97, "atoms_within_3.6_Å_of_the_guest_xyz": "O 0.60 1.43 -1.09; O 0.98 -1.61 0.31; O -1.60 0.69 0.84; O -1.39 -0.42 -1.50; O 1.20 0.45 1.70; Hf -2.95 -0.74 -0.21; O 3.02 -0.21 -0.71; O -1.94 -2.40 0.51; Hf 2.77 -0.79 1.26; La 0.94 2.77 1.36; La 0.25 -3.09 -1.37; Hf 2.63 1.53 -1.73"}, "highest_top": {"distance_from_the_lowest_site_Å": 9.2, "film's_bonds_changed_since_then": {"broken": {"La–O": 4}, "made": {"Hf–O": 1, "La–O": 5}}, "neighbours_Å": "O 1.84, O 1.89, O 2.02, O 2.04, O 2.58", "guest's_Bader_charge_e": 2.07, "cell's_moment_μB": 2.0, "guest's_Hirshfeld_moment_μB": 1.46, "highest_filled_level": {"over_the_film's_valence_edge_eV": 0.95, "share_on_the_guest": 0.57}, "lowest_empty_level": {"over_the_film's_valence_edge_eV": 2.06, "share_on_the_guest": 0.52}, "film's_strain_energy_eV": 9.59, "atoms_within_3.6_Å_of_the_guest_xyz": "O 0.53 1.20 1.29; O 1.64 -0.95 -0.07; O -2.01 -0.13 -0.13; O -0.38 0.24 -1.99; O -0.48 -1.45 2.07; La -2.06 0.83 2.11; La 0.64 -2.26 -2.08; Hf -2.42 0.60 -2.16; La 1.99 -0.74 2.53; O -0.05 -3.34 -0.11"}, "hops": [{"top_eV": 2.65, "top_is": "the highest point of a pull or a band, as no saddle converged", "neighbours_at_the_top_Å": "O 1.87, O 2.02, O 2.06, O 2.15, O 2.16, O 2.37", "next_site_eV": 1.38, "neighbours_there_Å": "O 1.86, O 1.87, O 2.00, O 2.07, O 2.16", "guest_moves_Å": 1.6, "film's_largest_move_Å": 2.2, "lesser_sites_passed": 1}, {"top_eV": 2.79, "neighbours_at_the_top_Å": "O 1.84, O 1.90, O 1.96, O 2.05, O 2.50, La 3.13", "next_site_eV": 1.14, "neighbours_there_Å": "O 1.88, O 1.91, O 1.92, O 2.03, O 2.31", "guest_moves_Å": 2.5, "film's_largest_move_Å": 2.3, "lesser_sites_passed": 2}, {"top_eV": 2.62, "neighbours_at_the_top_Å": "O 1.77, O 1.83, O 1.87, O 2.60, La 3.10", "next_site_eV": 0.73, "neighbours_there_Å": "O 1.82, O 1.88, O 1.92, O 1.97", "guest_moves_Å": 2.1, "film's_largest_move_Å": 1.3}, {"top_eV": 2.9, "neighbours_at_the_top_Å": "O 1.84, O 1.92, O 1.94, O 2.05", "next_site_eV": 1.29, "neighbours_there_Å": "O 1.85, O 1.91, O 1.99, O 2.05, O 2.29", "guest_moves_Å": 4.6, "film's_largest_move_Å": 1.5, "lesser_sites_passed": 6}, {"top_eV": 3.08, "neighbours_at_the_top_Å": "O 1.84, O 1.89, O 2.02, O 2.04, O 2.58", "next_site_eV": 1.81, "neighbours_there_Å": "O 1.94, O 2.02, O 2.05, O 2.06, O 2.07, O 2.19", "guest_moves_Å": 1.4, "film's_largest_move_Å": 2.1}, {"top_eV": 2.98, "neighbours_at_the_top_Å": "O 1.79, O 1.89, O 1.93, O 2.11", "next_site_eV": 1.82, "neighbours_there_Å": "O 1.89, O 1.90, O 1.93, O 2.04, O 2.16", "guest_moves_Å": 2.0, "film's_largest_move_Å": 1.2, "lesser_sites_passed": 1}], "film's_bonds_changed_at_the_end": {"broken": {"La–O": 6}, "made": {"Hf–O": 1, "La–O": 6}}, "lasting_change_in_the_film_eV": -0.57}}, "cell 2": {"search": "5 paths that a learned potential proposed, 558 pulls and 16 bands met 466 sites and 41 converged saddles, in 36,429 force calls, of which the last 3,256 gained little or nothing.", "barrier_eV": {"r²SCAN": 4.37, "r²SCAN+rVV10": 4.36, "PBEsol": 3.74, "HSE06": 4.41, "DD-PBE0": 4.43}, "r²SCAN": {"lowest_site": {"film's_bonds_changed": {"broken": {"Hf–O": 7, "La–O": 16}, "made": {"Hf–O": 7, "La–O": 14}}, "neighbours_Å": "O 1.88, O 1.93, O 1.94, O 2.08, O 2.14", "guest's_Bader_charge_e": 2.18, "cell's_moment_μB": 2.0, "guest's_Hirshfeld_moment_μB": 1.49, "highest_filled_level": {"over_the_film's_valence_edge_eV": 1.63, "share_on_the_guest": 0.59}, "lowest_empty_level": {"over_the_film's_valence_edge_eV": 3.23, "share_on_the_guest": 0.39}, "film's_strain_energy_eV": 9.63, "atoms_within_3.6_Å_of_the_guest_xyz": "O -0.59 -1.62 0.76; O 1.50 0.73 0.99; O -0.77 0.80 -1.59; O 1.47 -0.97 -1.12; O -1.34 1.18 1.18; O -2.41 -1.42 -1.63; La 0.66 -3.16 -0.75; Hf 3.21 -0.89 0.09; Hf -1.13 -0.64 -3.09; O 2.14 -2.37 1.10; La 1.25 2.29 -2.41; La 0.50 2.48 2.50"}, "highest_top": {"distance_from_the_lowest_site_Å": 6.2, "film's_bonds_changed_since_then": {"broken": {"Hf–O": 6, "La–O": 19}, "made": {"Hf–O": 9, "La–O": 23}}, "neighbours_Å": "O 1.84, O 1.91, O 2.02, O 2.05, O 2.64, O 2.72", "guest's_Bader_charge_e": 2.1, "cell's_moment_μB": 2.0, "guest's_Hirshfeld_moment_μB": 1.36, "highest_filled_level": {"over_the_film's_valence_edge_eV": 1.02, "share_on_the_guest": 0.53}, "lowest_empty_level": {"over_the_film's_valence_edge_eV": 2.13, "share_on_the_guest": 0.6}, "film's_strain_energy_eV": 11.4, "atoms_within_3.6_Å_of_the_guest_xyz": "O -0.92 1.49 -0.55; O 0.32 -1.24 -1.41; O 1.68 -0.54 0.98; O -1.13 0.35 1.68; O -1.99 -1.74 -0.03; O 2.05 1.66 -0.68; Hf 0.57 -0.13 2.76; La 0.60 1.15 -2.59; O 1.38 1.77 2.44; Hf 3.45 0.25 -0.07; O -0.09 -2.18 2.70; La -1.28 2.75 1.84"}, "hops": [{"top_eV": 4.18, "top_is": "the highest point of a pull or a band, as no saddle converged", "neighbours_at_the_top_Å": "O 1.90, O 1.93, O 1.99, O 2.01, O 2.14", "next_site_eV": 2.62, "neighbours_there_Å": "O 1.94, O 1.98, O 2.02, O 2.05, O 2.11, O 2.17", "guest_moves_Å": 2.5, "film's_largest_move_Å": 2.1, "lesser_sites_passed": 2}, {"top_eV": 4.1, "neighbours_at_the_top_Å": "O 1.89, O 1.90, O 1.96, O 1.97, O 2.22, La 2.94", "next_site_eV": 1.84, "neighbours_there_Å": "O 1.92, O 1.94, O 1.95, O 2.01, O 2.21", "guest_moves_Å": 1.0, "film's_largest_move_Å": 2.4}, {"top_eV": 4.3, "top_is": "the highest point of a pull or a band, as no saddle converged", "neighbours_at_the_top_Å": "O 1.80, O 1.92, O 1.97, O 2.02, O 2.60", "next_site_eV": 0.63, "neighbours_there_Å": "O 1.86, O 1.97, O 2.03, O 2.14, O 2.16, O 2.23", "guest_moves_Å": 3.8, "film's_largest_move_Å": 2.6, "lesser_sites_passed": 2}, {"top_eV": 4.37, "top_is": "the highest point of a pull or a band, as no saddle converged", "neighbours_at_the_top_Å": "O 1.84, O 1.91, O 2.02, O 2.05, O 2.64, O 2.72", "next_site_eV": 2.23, "neighbours_there_Å": "O 1.88, O 2.04, O 2.06, O 2.10, O 2.12, O 2.18", "guest_moves_Å": 2.8, "film's_largest_move_Å": 1.5, "lesser_sites_passed": 1}, {"top_eV": 4.26, "neighbours_at_the_top_Å": "O 1.95, O 2.00, O 2.02, O 2.09, O 2.22, O 2.40", "next_site_eV": 0.26, "neighbours_there_Å": "O 1.91, O 1.96, O 2.05, O 2.09, O 2.11, O 2.40", "guest_moves_Å": 4.0, "film's_largest_move_Å": 2.7, "lesser_sites_passed": 3}, {"top_eV": 4.01, "top_is": "the highest point of a pull or a band, as no saddle converged", "neighbours_at_the_top_Å": "O 1.82, O 1.84, O 1.89, O 2.03", "next_site_eV": 3.51, "neighbours_there_Å": "O 1.80, O 1.92, O 1.98, O 2.02, O 2.26", "guest_moves_Å": 2.3, "film's_largest_move_Å": 1.2, "lesser_sites_passed": 3}], "film's_bonds_changed_at_the_end": {"broken": {"Hf–O": 7, "La–O": 32}, "made": {"Hf–O": 9, "La–O": 28}}, "lasting_change_in_the_film_eV": -0.41}}}, "doubts": ["Some of these results are doubtful; see the notes after them."], "notes_on_the_results": {"doubts": ["The highest top in cell 2 is the highest point of a pull or a band, as no saddle converged, so it's rough, and more often too high than too low."]}, "run_times": ["further relaxations at one charge, in r²SCAN at the searches' cutoff, in our DFT code, 2 runs (111 atoms): 201 to 224 s each on one H100.", "a stretch of the search for hops, in r²SCAN at the searches' cutoff, in our DFT code, 7 runs (111 atoms): 789 to 4,249 s each on one H100.", "searches for saddles and their ends with a learned potential, and not DFT, 4 runs (111 atoms): 341 to 570 s each on one shared H100.", "saddles from proposed paths, in r²SCAN at the searches' cutoff, in our DFT code, 2 runs (111 atoms): 363 to 619 s each on one H100.", "bands that could complete a lower chain, in r²SCAN at the searches' cutoff, in our DFT code, 2 runs (111 atoms): 48 to 160 s each on one H100.", "single points in r²SCAN, with the search for lower states, in our DFT code, 8 runs (110 to 111 atoms): 118 to 2,005 s each on 8 vCPUs (AMD EPYC 9755).", "single points in r²SCAN, then r²SCAN+rVV10, then PBEsol, with the search for lower states, in our DFT code, 6 runs (111 atoms): 374 to 922 s each on 8 vCPUs (AMD EPYC 9755, Intel Xeon 6975P-C).", "single points in HSE06, then DD-PBE0, with the search for lower states, in our DFT code, 6 runs (111 atoms): 35 to 68 s each on one H100.", "relaxations of the film with the guest taken out, in r²SCAN at the searches' cutoff, in our DFT code, 2 runs (110 atoms): 507 to 950 s each on 4 vCPUs (AMD EPYC 9755)."]}